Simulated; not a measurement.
{"formula": "BaRuN3", "space_group": "Cmcm", "property": "orbital make-up of the electronic states", "method": {"name": "r²SCAN, with Löwdin's projections of the states", "program": "our DFT code", "known_error": "In our tests on 61 crystals, our DFT code and VASP agreed within 0.05 eV on a centre and 1 point on a share nine times in ten, but another choice of orbitals often changes a share by 10 to 60% of itself, and typically moves a centre by 0.1 eV, or by 0.3 for an early metal's d and 0.7 for a metal's p."}, "notes": ["Our DFT code projects the states on free atoms' orbitals, made orthogonal by Löwdin's method, and our own script averages over energy, so counts and shares are approximate.", "A shell's centre is the mean energy of the middle 80% of its filled states, over all its element's atoms, and its marks are the means around their 10% and 90% points. Its count includes its share of the bonds, so a formally empty shell has one too.", "What a shell has below the lowest energy that is counted, as in the 2s bands of N, O and F, is left out, so its count can be short.", "Energies are from the Fermi level, and states are counted down to −12 eV, or −17 for Ba 5p. A shell may have gaps between its marks, so its centre is a mean and needn't be a level. Weight in a distant band can pull a mark far out, and the centre too.", "Densities of states are of both spins, and are converged to about 5%, except beside narrow peaks and in dips. Those at the Fermi level are averaged over about 0.1 eV, so beside a steep edge they take in its tail.", "The rest of the states lies in shells that aren't named, such as most elements' outer s, or in no orbital, as between the atoms. Most metals' empty p shells aren't projected on, so their neighbours' counts and shares take in part of that weight.", "The empty d shell of Ba is projected on for the shares, and not for the counts.", "The d shell of Ba is wide enough to take in part of the neighbours' states, so its weight at the Fermi level can be too high.", "These states are calculated without spin–orbit coupling, which would split Ba 5p."], "structure": {"cell": {"a": 4.157, "b": 13.226, "c": 5.821}, "sites": [["Ba", "4c", 0, 0.3702, 0.25], ["Ru", "4c", 0, 0.0871, 0.25], ["N", "4a", 0, 0, 0], ["N", "8g", 0.1493, 0.6881, 0.25]], "relaxed_in": "r²SCAN", "starting_structure": "a calculated one from the Alexandria database"}, "values": {"filled_shells": {"Ba 5p": {"electrons_per_atom": 6.0, "centre_eV": -13.96, "lower_mark_eV": -14.3, "upper_mark_eV": -12.6}, "Ru 4d": {"electrons_per_atom": 6.4, "centre_eV": -3.8, "lower_mark_eV": -7.6, "upper_mark_eV": -1.0}, "N 2p": {"electrons_per_atom": 3.6, "centre_eV": -5.79, "lower_mark_eV": -8.3, "upper_mark_eV": -1.5}}, "states_at_the_fermi_level_per_eV_per_atom": 0.3, "mean_states_per_eV_per_atom_in_ranges_from_the_fermi_level": {"−1.5 to 0 eV": 0.36, "−0.3 to 0 eV": 0.28, "0 to 0.3 eV": 0.34, "0 to 1.5 eV": 0.41}, "shares_at_the_fermi_level_percent": {"N 2p": 42, "Ru 4d": 41, "Ba 5d": 9, "the rest": 8}, "states_at_the_fermi_level_per_eV_per_atom_of_its_element": {"Ba 5d": 0.14, "Ru 4d": 0.62, "N 2p": 0.21}}, "ground_state": {"method": "r²SCAN", "program": "our DFT code", "energy_above_hull_meV_per_atom": 61, "magnetic_order": "none"}, "notes_on_the_results": {"notes": ["Within 1.5 eV of the Fermi level the density of states, per eV and atom and averaged over about 0.1 eV, is highest (0.60) at −1.15 eV. Within 1.5 eV of the Fermi level it is lowest (0.18) at −0.50 eV."]}, "run_times": {"this_property": ["Our DFT code, r²SCAN single point with density of states, 2 runs (10 atoms, 486 k-points, 3,179-point k-mesh for the density of states): 35 to 41 s each on 16 vCPUs (Intel Xeon).", "Of these, the runs added for the analysis of the shells (methods run: r²SCAN) used 11 vCPU-minutes.", "Of these, the runs added for the analysis of the Fermi level (methods run: r²SCAN) used 9.3 vCPU-minutes.", "A calculation may also rest on runs that weren't added for it."]}}